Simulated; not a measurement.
{"material": "Li on GaN(000-1)", "family": "contacts to nitride semiconductors", "design": {"semiconductor": "GaN", "face": "(000-1)", "contact": "Li"}, "name": "Li on GaN(000-1)", "semiconductor": "GaN", "semiconductor_face": "(000-1)", "contact": "Li", "contact_structure": "bcc", "contact_space_group": "Im-3m", "spin": "none, so any magnetic order is left out", "terminating_element": null, "segregated_element": null, "method": "Periodic cells of alternating semiconductor and contact, each with two interfaces and its own orientation of the contact, which takes the strain. The learned potential PET-MAD chose each cell's endings and arrangement. Our DFT code then relaxed all but the semiconductor's middle in r²SCAN (PAW, 480 eV). A barrier joins r²SCAN's Fermi level to the bulk's HSE06 band edges through the electrostatic potential in that middle, with spin–orbit coupling in the valence edge. It is the named face's, and the interface energy is the mean of that face's and the opposite one's. The interface energy is against the bulk semiconductor and the strained contact, whose strain energy is the learned potential's, at the chemical potentials given, which are in the middle of any range that is left free, and against the pure element for any added atoms. That with no reservoir has each cell at the potentials that favour it least, of those that the two crystals allow. A relaxation has settled once its forces are under 0.12 eV/Å and the next step promises under 0.03 eV, or once they are under 0.35 eV/Å and two steps have gained under 0.03 eV.", "check_against_measurements": {"summary": "This method failed its comparison with measurements on such contacts. Against published electron barriers of 13 contacts on GaN and AlN, it was 1.16 eV off (root mean square), though studies of n-type and p-type layers differ by more than that among themselves. Within one study, the difference between two contacts was 1.00 eV off, which is worse than the 0.42 eV of predicting none. AlGaN₂, BN, most compounds and interface energies are unchecked. That comparison came before the search was made to favour stoichiometric faces, and a rerun of most of its cases was still worse than predicting none. The calculated gaps of GaN and AlN are 3.15 and 5.61 eV, against a measured 3.43 (Liu et al., MRS Proceedings) and 6.02 (Physical Review B 82, 075208, 2010). So these values are this method's, and aren't known to be a real contact's.", "properties": {}}, "notes": ["on this polar face the barrier is rough, as the potential's slope in the semiconductor's middle is followed in a straight line to the face", "every interface is clean and at 0 K; the search lets the outer 3 to 4 Å of each crystal mix, which for a reactive metal can take up most or all of the contact, as that may be only 11 Å thick", "the search is short and can miss the lowest arrangement, and the barriers have no image lowering or band bending", "the k-mesh is shifted to leave out the zone's centre, so states at a band's very edge aren't sampled; a negative barrier means that the Fermi level lies in the band, and its size is rough", "VASP supplied the band edges' small steps from the k-mesh to the true extrema, and the spin–orbit shift", "in choosing the cells, any more or less N than a stoichiometric face has was priced at whichever end of the semiconductor's range of chemical potentials favours it least", "the search could add or remove outer atoms, so the element that meets the contact needn't be the one that usually ends this face"], "caution": "Some of these results are doubtful; see the notes after them.", "electron_barrier_eV": 0.88, "hole_barrier_eV": 2.27, "hse06_band_gap_eV": 3.15, "interface_energy_J_per_m2": 0.02, "interface_energy_with_no_reservoir_J_per_m2": 0.32, "values_are": "means over the cells", "cells_without_a_result": 0, "barrier_standard_error_eV": 0.27, "barrier_standard_error_is": "from the 0.27 eV by which such a contact's cells usually scatter", "chemical_potentials_against_the_elements_eV": {"Ga": -0.65, "N": -0.65, "Li": 0.0}, "cells": [{"contact_face": "(110)", "contact_strains_percent": [-2.4, -6.2], "area_angstrom2": 70.4, "formula": "Ga65Li53N69", "electron_barrier_eV": 0.88, "hole_barrier_eV": 2.27, "interface_energy_J_per_m2": 0.02, "rough_electron_barrier_at_the_opposite_face_eV": 0.19, "depth_of_the_deepest_atom_whose_bonding_differs_from_the_bulks_angstrom": 5.2, "k_mesh": [6, 2, 1], "largest_force_eV_per_angstrom": 0.162, "relaxation_settled": true, "thickest_mixed_layer_angstrom": 2.9, "contact_atoms": 53, "contact_atoms_over_3.6_angstrom_from_the_semiconductors": 16, "structure_from_the_learned_potential": {"lattice_angstrom": [[4.783, 2.761, 0.0], [-6.377, 11.045, 0.0], [1.366, -1.776, 35.053]], "species": ["Li", "Li", "Li", "Li", "Li", "Li", "Li", "Li", "Li", "N", "N", "N", "Li", "N", "Li", "Li", "Li", "Li", "Li", "Li", "Li", "Li", "Ga", "Ga", "N", "N", "N", "N", "N", "N", "N", "N", "Ga", "Ga", "Ga", "Ga", "Ga", "Ga", "Ga", "Ga", "Ga", "Ga", "Ga", "Ga", "Ga", "Ga", "N", "N", "N", "N", "N", "N", "N", "N", "Ga", "Ga", "Ga", "Ga", "Ga", "Ga", "Ga", "Ga", "N", "N", "N", "N", "N", "N", "N", "N", "Ga", "Ga", "Ga", "Ga", "Ga", "Ga", "Ga", "Ga", "N", "N", "N", "N", "N", "N", "N", "N", "Ga", "Ga", "Ga", "Ga", "Ga", "Ga", "Ga", "Ga", "N", "N", "N", "N", "N", "N", "N", "N", "Ga", "Ga", "Ga", "Ga", "Ga", "Ga", "Ga", "Ga", "N", "N", "N", "N", "N", "N", "N", "N", "Ga", "Ga", "Ga", "Ga", "Ga", "Ga", "Ga", "Ga", "N", "N", "N", "N", "N", "N", "N", "N", "Ga", "Ga", "Ga", "Ga", "Ga", "Ga", "Ga", "Ga", "N", "N", "N", "N", "N", "N", "N", "N", "Li", "Li", "Li", "Li", "Li", "Li", "Li", "Li", "Li", "N", "Li", "Li", "Li", "Li", "Li", "Li", "Li", "Li", "Ga", "Li", "Li", "Li", "Li", "Li", "Li", "Li", "Li", "Li", "Li", "Li", "Li", "Li", "Li", "Li", "Li", "Li", "Li"], "cartesian_positions_angstrom": [[-4.462, 9.657, -12.913], [-2.826, 5.314, -12.732], [0.479, 5.76, -12.708], [-1.757, 3.156, -13.079], [-2.18, 11.766, -12.908], [0.24, 0.34, -11.988], [-1.477, 8.398, -12.221], [2.315, 3.35, -12.028], [-4.828, 7.662, -11.505], [-2.863, 3.701, -11.624], [-5.776, 9.453, -11.499], [-0.938, 8.95, -10.475], [0.627, 7.681, -10.594], [3.035, 3.594, -10.24], [3.662, 5.357, -10.757], [-4.569, 10.184, -10.231], [-4.877, 13.593, -9.666], [-7.326, 10.058, -10.321], [-2.216, 7.636, -9.765], [-6.729, 7.852, -10.459], [1.45, 4.984, -10.374], [-1.887, 4.797, -10.307], [-0.206, 9.229, -8.69], [3.196, 3.78, -8.305], [-3.126, 5.694, -9.044], [3.112, 5.618, -7.533], [-3.291, 11.169, -9.131], [-1.703, 8.314, -7.56], [-0.051, 5.676, -7.448], [-4.87, 8.275, -7.672], [1.598, 2.735, -7.574], [-6.403, 11.028, -7.535], [1.534, 6.811, -7.746], [-3.279, 9.487, -7.791], [-1.92, 6.317, -7.621], [-4.628, 11.829, -7.768], [-1.862, 11.863, -7.823], [-0.109, 3.835, -8.342], [-4.786, 8.238, -5.545], [-3.219, 11.035, -5.534], [-3.143, 5.49, -5.532], [-1.569, 8.308, -5.511], [-1.585, 2.756, -5.544], [0.016, 5.524, -5.466], [-0.032, 0.001, -5.497], [1.581, 2.782, -5.568], [-1.589, 11.944, -4.903], [-4.809, 11.978, -4.891], [0.026, 9.19, -4.901], [-3.204, 9.18, -4.897], [1.621, 6.415, -4.845], [-1.563, 6.479, -4.856], [3.172, 3.679, -4.899], [0.0, 3.678, -4.895], [-1.594, 11.965, -2.917], [-4.783, 11.965, -2.917], [0.0, 9.204, -2.917], [-3.188, 9.204, -2.917], [1.594, 6.443, -2.917], [-1.594, 6.443, -2.917], [3.188, 3.682, -2.917], [0.0, 3.682, -2.917], [-4.783, 8.284, -2.277], [-3.188, 11.045, -2.277], [-3.188, 5.522, -2.277], [-1.594, 8.284, -2.277], [-1.594, 2.761, -2.277], [0.0, 5.522, -2.277], [0.0, 0.0, -2.277], [1.594, 2.761, -2.277], [-4.783, 8.284, -0.32], [-3.188, 11.045, -0.32], [-3.188, 5.522, -0.32], [-1.594, 8.284, -0.32], [-1.594, 2.761, -0.32], [0.0, 5.522, -0.32], [0.0, 0.0, -0.32], [1.594, 2.761, -0.32], [-1.594, 11.965, 0.32], [-4.783, 11.965, 0.32], [0.0, 9.204, 0.32], [-3.188, 9.204, 0.32], [1.594, 6.443, 0.32], [-1.594, 6.443, 0.32], [3.188, 3.682, 0.32], [0.0, 3.682, 0.32], [-1.594, 11.965, 2.277], [-4.783, 11.965, 2.277], [0.0, 9.204, 2.277], [-3.188, 9.204, 2.277], [1.594, 6.443, 2.277], [-1.594, 6.443, 2.277], [3.188, 3.682, 2.277], [0.0, 3.682, 2.277], [-4.783, 8.284, 2.917], [-3.188, 11.045, 2.917], [-3.188, 5.522, 2.917], [-1.594, 8.284, 2.917], [-1.594, 2.761, 2.917], [0.0, 5.522, 2.917], [0.0, 0.0, 2.917], [1.594, 2.761, 2.917], [-4.779, 8.282, 4.866], [-3.189, 11.046, 4.86], [-3.187, 5.525, 4.869], [-1.591, 8.283, 4.866], [-1.594, 2.77, 4.866], [0.0, 5.529, 4.869], [-0.001, 0.004, 4.86], [1.594, 2.765, 4.864], [-1.594, 11.967, 5.494], [-4.784, 11.967, 5.505], [-0.0, 9.202, 5.516], [-3.185, 9.206, 5.506], [1.593, 6.446, 5.521], [-1.595, 6.444, 5.522], [3.188, 3.688, 5.504], [0.001, 3.688, 5.513], [-1.601, 11.976, 7.428], [-3.175, 9.203, 7.448], [3.189, 3.693, 7.446], [1.594, 0.926, 7.446], [0.001, 9.193, 7.466], [-1.602, 6.442, 7.472], [1.597, 6.449, 7.47], [0.002, 3.691, 7.457], [-4.789, 8.295, 8.059], [-3.186, 11.048, 8.081], [-0.003, 0.004, 8.087], [-1.596, 8.28, 8.124], [1.599, 2.768, 8.092], [1.591, 8.281, 8.131], [3.197, 5.526, 8.109], [-0.0, 5.528, 8.118], [-4.811, 8.322, 9.97], [-3.19, 11.055, 10.013], [-1.606, 13.806, 10.02], [1.614, 2.762, 10.023], [-1.58, 8.266, 10.081], [0.004, 5.546, 10.053], [3.218, 5.525, 10.048], [1.58, 8.28, 10.09], [-0.02, 9.256, 10.755], [-3.21, 9.221, 10.776], [-1.615, 6.436, 10.816], [1.636, 6.422, 10.792], [0.037, 3.669, 10.793], [-4.782, 11.962, 10.746], [-1.602, 11.976, 10.782], [3.2, 3.68, 10.802], [-3.551, 7.552, 11.884], [-4.777, 10.208, 11.916], [-1.58, 10.118, 11.879], [0.095, 1.738, 11.936], [3.123, 1.812, 11.99], [1.597, 4.593, 11.918], [-1.236, 4.548, 12.061], [0.637, 6.941, 12.38], [-1.574, 6.652, 12.762], [-0.288, 5.712, 13.764], [0.128, 3.788, 14.214], [-1.704, 5.312, 15.016], [-0.566, 7.55, 14.851], [-2.962, 10.204, 14.77], [1.228, 5.859, 14.874], [-4.089, 7.454, 15.026], [3.603, 3.837, 14.921], [-6.069, 9.906, 14.796], [1.733, 1.368, 14.944], [1.144, 8.127, 17.458], [-0.34, 5.63, 17.665], [-1.846, 3.093, 17.292], [-1.101, 10.293, 17.203], [-2.199, 7.834, 17.287], [-2.998, 12.469, 17.204], [-4.342, 9.972, 17.222], [1.385, 3.404, 16.784], [0.389, 1.023, 17.416], [-0.706, 8.029, 19.882], [-2.068, 5.611, 20.225], [1.285, 5.92, 20.013], [-2.661, 10.15, 19.8], [-4.113, 7.736, 19.388], [1.967, 1.182, 20.363], [-1.263, 12.675, 19.937], [-0.027, 3.334, 19.635], [2.996, 3.65, 19.345]]}, "structure_relaxed_in_r2scan": {"lattice_angstrom": [[4.783, 2.761, 0.0], [-6.377, 11.045, 0.0], [1.603, -2.188, 34.663]], "species": ["Li", "Li", "Li", "Li", "Li", "Li", "Li", "Li", "Li", "N", "N", "N", "Li", "N", "Li", "Li", "Li", "Li", "Li", "Li", "Li", "Li", "Ga", "Ga", "N", "N", "N", "N", "N", "N", "N", "N", "Ga", "Ga", "Ga", "Ga", "Ga", "Ga", "Ga", "Ga", "Ga", "Ga", "Ga", "Ga", "Ga", "Ga", "N", "N", "N", "N", "N", "N", "N", "N", "Ga", "Ga", "Ga", "Ga", "Ga", "Ga", "Ga", "Ga", "N", "N", "N", "N", "N", "N", "N", "N", "Ga", "Ga", "Ga", "Ga", "Ga", "Ga", "Ga", "Ga", "N", "N", "N", "N", "N", "N", "N", "N", "Ga", "Ga", "Ga", "Ga", "Ga", "Ga", "Ga", "Ga", "N", "N", "N", "N", "N", "N", "N", "N", "Ga", "Ga", "Ga", "Ga", "Ga", "Ga", "Ga", "Ga", "N", "N", "N", "N", "N", "N", "N", "N", "Ga", "Ga", "Ga", "Ga", "Ga", "Ga", "Ga", "Ga", "N", "N", "N", "N", "N", "N", "N", "N", "Ga", "Ga", "Ga", "Ga", "Ga", "Ga", "Ga", "Ga", "N", "N", "N", "N", "N", "N", "N", "N", "Li", "Li", "Li", "Li", "Li", "Li", "Li", "Li", "Li", "N", "Li", "Li", "Li", "Li", "Li", "Li", "Li", "Li", "Ga", "Li", "Li", "Li", "Li", "Li", "Li", "Li", "Li", "Li", "Li", "Li", "Li", "Li", "Li", "Li", "Li", "Li", "Li"], "cartesian_positions_angstrom": [[-4.589, 10.073, -12.492], [-2.844, 5.368, -12.667], [0.541, 5.892, -12.697], [-1.594, 3.277, -12.976], [-2.034, 11.91, -12.509], [-0.041, 0.445, -11.128], [-1.441, 8.534, -12.152], [2.265, 3.385, -12.026], [-4.746, 7.775, -11.231], [-2.822, 3.74, -11.54], [-5.863, 9.506, -10.684], [-0.864, 8.962, -10.374], [0.663, 7.716, -10.55], [2.996, 3.616, -10.197], [3.556, 5.432, -10.672], [-4.338, 10.41, -10.199], [-4.96, 13.708, -9.657], [-7.814, 9.885, -10.403], [-2.183, 7.684, -9.746], [-6.798, 7.711, -10.425], [1.399, 5.015, -10.372], [-1.834, 4.899, -10.307], [-0.142, 9.268, -8.622], [3.243, 3.784, -8.293], [-3.066, 5.732, -8.984], [3.139, 5.641, -7.5], [-3.163, 11.164, -8.97], [-1.642, 8.365, -7.49], [-0.017, 5.722, -7.429], [-4.776, 8.329, -7.691], [1.654, 2.764, -7.538], [-6.309, 11.069, -7.602], [1.584, 6.841, -7.75], [-3.191, 9.569, -7.719], [-1.855, 6.393, -7.602], [-4.514, 11.879, -7.706], [-1.397, 12.133, -8.652], [-0.084, 3.865, -8.283], [-4.824, 8.258, -5.613], [-3.254, 11.01, -5.539], [-3.146, 5.51, -5.517], [-1.574, 8.322, -5.474], [-1.574, 2.755, -5.532], [0.033, 5.536, -5.453], [-0.035, -0.04, -5.579], [1.586, 2.784, -5.549], [-1.62, 11.934, -4.92], [-4.843, 11.976, -4.871], [0.025, 9.212, -4.896], [-3.224, 9.156, -4.862], [1.63, 6.428, -4.833], [-1.554, 6.475, -4.838], [3.189, 3.674, -4.905], [0.004, 3.69, -4.887], [-1.594, 11.965, -2.917], [-4.783, 11.965, -2.917], [0.0, 9.204, -2.917], [-3.188, 9.204, -2.917], [1.594, 6.443, -2.917], [-1.594, 6.443, -2.917], [3.188, 3.682, -2.917], [0.0, 3.682, -2.917], [-4.783, 8.284, -2.277], [-3.188, 11.045, -2.277], [-3.188, 5.522, -2.277], [-1.594, 8.284, -2.277], [-1.594, 2.761, -2.277], [0.0, 5.522, -2.277], [0.0, 0.0, -2.277], [1.594, 2.761, -2.277], [-4.783, 8.284, -0.32], [-3.188, 11.045, -0.32], [-3.188, 5.522, -0.32], [-1.594, 8.284, -0.32], [-1.594, 2.761, -0.32], [0.0, 5.522, -0.32], [0.0, 0.0, -0.32], [1.594, 2.761, -0.32], [-1.594, 11.965, 0.32], [-4.783, 11.965, 0.32], [0.0, 9.204, 0.32], [-3.188, 9.204, 0.32], [1.594, 6.443, 0.32], [-1.594, 6.443, 0.32], [3.188, 3.682, 0.32], [0.0, 3.682, 0.32], [-1.594, 11.965, 2.277], [-4.783, 11.965, 2.277], [0.0, 9.204, 2.277], [-3.188, 9.204, 2.277], [1.594, 6.443, 2.277], [-1.594, 6.443, 2.277], [3.188, 3.682, 2.277], [0.0, 3.682, 2.277], [-4.783, 8.284, 2.917], [-3.188, 11.045, 2.917], [-3.188, 5.522, 2.917], [-1.594, 8.284, 2.917], [-1.594, 2.761, 2.917], [0.0, 5.522, 2.917], [0.0, 0.0, 2.917], [1.594, 2.761, 2.917], [-4.784, 8.281, 4.873], [-3.194, 11.045, 4.867], [-3.192, 5.524, 4.877], [-1.595, 8.281, 4.874], [-1.599, 2.768, 4.873], [-0.004, 5.528, 4.878], [-0.004, 0.006, 4.867], [1.59, 2.766, 4.871], [-1.599, 11.97, 5.49], [-4.786, 11.969, 5.5], [-0.004, 9.202, 5.515], [-3.188, 9.205, 5.501], [1.591, 6.446, 5.518], [-1.6, 6.443, 5.52], [3.185, 3.688, 5.502], [-0.003, 3.687, 5.511], [-1.607, 11.975, 7.435], [-3.184, 9.203, 7.453], [3.184, 3.696, 7.454], [1.588, 0.926, 7.453], [-0.009, 9.194, 7.476], [-1.611, 6.444, 7.484], [1.591, 6.453, 7.48], [-0.005, 3.691, 7.468], [-4.795, 8.296, 8.054], [-3.193, 11.048, 8.075], [-0.01, 0.004, 8.079], [-1.607, 8.282, 8.121], [1.594, 2.768, 8.084], [1.581, 8.285, 8.132], [3.189, 5.528, 8.107], [-0.006, 5.529, 8.11], [-4.822, 8.318, 9.981], [-3.204, 11.052, 10.02], [-1.618, 13.806, 10.027], [1.606, 2.763, 10.029], [-1.604, 8.267, 10.096], [-0.0, 5.552, 10.059], [3.205, 5.533, 10.067], [1.56, 8.289, 10.114], [-0.042, 9.262, 10.75], [-3.229, 9.219, 10.77], [-1.619, 6.432, 10.789], [1.621, 6.426, 10.782], [0.03, 3.674, 10.779], [-4.793, 11.964, 10.735], [-1.618, 11.976, 10.762], [3.192, 3.683, 10.788], [-3.684, 7.579, 12.01], [-4.791, 10.22, 11.951], [-1.629, 10.129, 11.912], [0.115, 1.743, 11.962], [3.132, 1.806, 12.026], [1.579, 4.55, 11.954], [-1.157, 4.629, 12.096], [0.758, 6.896, 12.468], [-1.545, 6.761, 12.728], [-0.278, 5.698, 13.723], [0.078, 3.779, 14.265], [-1.758, 5.381, 14.91], [-0.498, 7.538, 14.846], [-2.768, 10.151, 14.832], [1.217, 5.813, 14.886], [-4.135, 7.388, 15.188], [3.536, 3.644, 14.722], [-5.752, 9.845, 14.859], [1.698, 1.412, 14.768], [1.189, 8.081, 17.422], [-0.419, 5.651, 17.559], [-1.73, 3.088, 17.131], [-1.12, 10.312, 17.563], [-2.146, 7.84, 17.227], [-2.949, 12.417, 17.0], [-4.156, 9.891, 17.446], [1.452, 3.409, 16.805], [0.422, 0.928, 17.166], [-0.683, 8.049, 19.905], [-1.991, 5.569, 20.275], [1.451, 5.907, 19.672], [-2.821, 10.105, 20.482], [-3.849, 7.603, 19.447], [2.019, 1.208, 19.678], [-1.126, 12.409, 19.859], [0.106, 3.4, 19.448], [3.261, 3.666, 19.197]]}}], "notes_on_the_results": {"notes": ["in cell 1 one or more of the contact's atoms have at least four N neighbours, as in their nitride, which the mixed layer's thickness can miss; the barrier is that of this reacted interface", "in its cell the two crystals have mixed, so the interface isn't abrupt: the barrier there is that of the mixed layer found, and not of the contact's own crystal and face, and the interface energy includes the heat of that reaction, as far as this thin cell and short search let it go", "the search could add or remove atoms at the chemical potentials given, as if from a reservoir, and the interface energy includes what that gained; had the two crystals been their only source, with pure elements left over, the same cells would give 0.32 J/m², or less if those elements reacted in turn"]}, "run_times": ["structure search with the learned potential PET-MAD (187 atoms): 977 s on 16 vCPUs (AMD EPYC).", "r²SCAN relaxation in our DFT code (187 atoms): 511 s on 16 vCPUs (Intel Xeon).", "r²SCAN single point in our DFT code (187 atoms): 568 s on 16 vCPUs (AMD EPYC)."]}